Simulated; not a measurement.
{"formula": "Cs2NaHgF6", "space_group": "Fm-3m", "property": "relaxed structure and formation energy", "method": {"name": "r²SCAN", "program": "dft", "known_error": "On oxides and halides in our tests, it missed measured formation enthalpies by 0.07 eV per atom and volumes by 1% on average. Its competing phases and elements may have used any of our builds. Put on one zero, their energies agreed within 0.13 meV per atom in nine of ten, but about one magnetic run in fifty ended in another state."}, "notes": ["A learned potential took the relaxation's first steps, and DFT finished it. No distortion of lower symmetry was looked for, except any that an order of spins or orbitals brings, so the crystal may be unstable against one.", "The values with spin–orbit coupling rest on a further run, with no atom moved and the spins started along c. All the others leave it out.", "The hull is built from a list of measured and predicted phases of these elements, in the same method. Most of those were relaxed by a learned potential and then loosely by DFT, which in a few left the potential's cell as it was.", "The states at the Fermi level are averaged over about 0.1 eV.", "The formation energy is relative to bcc Cs, bcc Na, solid Hg and F₂ molecules.", "Our list of phases has no other structure of this formula, so none was compared.", "Without a U, r²SCAN can turn an insulating oxide or halide with moments into a metal.", "r²SCAN can give a metal moments that are too large, or that the real one lacks, and can choose the wrong order."], "caution": "Some of these results are doubtful; see the notes after them.", "values": {"formation_energy_eV_per_atom": -2.363, "energy_above_hull_meV_per_atom": 0, "cohesive_energy_eV_per_atom": 3.18, "band_gap_eV": 0.0, "states_at_fermi_level_per_eV_per_atom": 0.64, "unenhanced_sommerfeld_coefficient_mJ_per_K2_per_mol_of_atoms": 1.5, "density_g_per_cm3": 5.55, "volume_Å3_per_atom": 18.06, "magnetic_order": "ferromagnetic", "kind_of_order_is_decided_in_this_method": true, "net_moment_μB_per_formula_unit": 1.0, "formation_energy_with_spin_orbit_eV_per_atom": -2.367, "band_gap_with_spin_orbit_eV": 0.0, "states_at_fermi_level_with_spin_orbit_per_eV_per_atom": 0.65, "dimensions_of_bonding": 3, "is_polar": false, "nearest_neighbours_Å": {"Hg–F": 2.19, "Na–F": 2.3, "Cs–F": 3.17}, "neighbours": {"Cs": "12 F at 3.17 Å [CsF₁₂ cuboctahedron]", "Na": "6 F at 2.30 Å [NaF₆ octahedron]", "Hg": "6 F at 2.19 Å [HgF₆ octahedron]", "F": "1 Hg at 2.19 Å, 1 Na at 2.30 Å and 4 Cs at 3.17 Å"}, "shortest_distances_of_other_pairs_Å": {"Cs–Na": 3.89, "Cs–Hg": 3.89}, "lowest_mixture_of_other_formulas": [{"formula": "Cs2HgF5", "space_group": "Pnma", "share_of_atoms": 0.8, "formation_energy_eV_per_atom": -2.209, "structure_is_by_analogy": true}, {"formula": "NaF", "space_group": "Fm-3m", "share_of_atoms": 0.2, "formation_energy_eV_per_atom": -2.951, "structure_is_from": "the Materials Project"}], "energy_above_that_mixture_meV_per_atom": -5}, "structure": {"cell": {"a": 8.973}, "sites": [["Cs", "8c", 0.25, 0.25, 0.25], ["Na", "4a", 0, 0, 0], ["Hg", "4b", 0.5, 0.5, 0.5], ["F", "24e", 0.2561, 0, 0]], "relaxed_in": "r²SCAN", "before_relaxation": {"source": "a calculated one from the Alexandria database", "space_group": "Fm-3m", "cell": {"a": 9.163}, "sites": [["Cs", "8c", 0.25, 0.25, 0.25], ["Na", "4a", 0, 0, 0], ["Hg", "4b", 0.5, 0.5, 0.5], ["F", "24e", 0.2563, 0, 0]]}}, "notes_on_the_results": {"notes": ["Through its 6 F, Na shares corners with 6 Hg. Through its 6 F, Hg shares corners with 6 Na. That count leaves out Cs.", "The relaxed crystal is itself among the listed phases, one from Alexandria.", "The Hg ions lie on a symmetry axis and, by a rough count from the net moment, may have their d level partly filled. Uniform strains that split it led to no clearly lower state, but no run started from a Jahn–Teller distortion that alternates from ion to ion. So r²SCAN could have missed a gap that needs such a distortion, or an order of the orbitals or charges."]}, "run_times": {"relaxation_and_ground_state": ["The learned potential PET-MAD, first guess at the structure, which DFT may not use (10 atoms): 16 s on 4 vCPUs (AMD EPYC).", "r²SCAN single point, 13 runs: from 5 s (10 atoms, 5×5×5 k-mesh, light settings) to 21 s (20 atoms, 64 k-points, spin-polarised, light settings) on 4 vCPUs, summing to 2.0 min.", "r²SCAN single point, 3 runs (spin-polarised): from 11 s (40 atoms, 64 k-points, light settings) to 23 s (20 atoms, 256 k-points) on 16 vCPUs, summing to 56 s.", "r²SCAN relaxation (10 atoms, 6×6×6 k-mesh, spin-polarised, 4 steps): 10 s on 16 vCPUs (Intel Xeon).", "r²SCAN single point with band energies (10 atoms, 8×8×8 k-mesh, bands at 68 k-points, spin-polarised): 9 s on 16 vCPUs (AMD EPYC).", "r²SCAN single point with band energies (10 atoms, 8×8×8 k-mesh, bands at 11 k-points, spin-polarised): 15 s on 4 vCPUs (AMD EPYC).", "r²SCAN single point with density of states (10 atoms, 5×5×5 k-mesh, 10×10×10 k-mesh for the density of states, spin-polarised): 16 s on 4 vCPUs (Intel Xeon).", "r²SCAN+SOC single point with density of states (10 atoms, 5×5×5 k-mesh, 10×10×10 k-mesh for the density of states): 24 s on 16 vCPUs (AMD EPYC).", "Together these used 37 vCPU-minutes."]}}